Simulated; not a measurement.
{"formula": "Ca2Pd2Sn", "space_group": "Immm", "property": "electric field gradients and quadrupole couplings", "method": {"name": "r²SCAN", "program": "our DFT code", "known_error": "In our tests on 74 crystals, 83 quadrupole couplings of various elements lay typically 10% from the measured ones, and within 25% four times in five, though small ones can be far off."}, "notes": ["The gradients are for atoms at rest. Vzz is the tensor's principal value of largest size. A coupling is the size of eQVzz/h, for the isotope's tabulated quadrupole moment Q (Stone, IAEA, INDC(NDS)-0833, 2021).", "Spin–orbit coupling is left out, which can move the gradients at and beside Sn. In our tests it moved some heavy elements' by next to nothing, and Bi's in Bi₂Se₃ by over half.", "The gradient at Pd is what is left of large parts that cancel. In our repeats of gradients over 0.3 × 10²¹ V/m² that passed our other checks, our DFT code's and VASP's sizes differed by over a quarter at 3 of 36 sites of Pd and 12 of 55 of Pt."], "caution": "Some of these results are doubtful; see the notes after them.", "structure": {"cell": {"a": 4.49, "b": 5.734, "c": 8.879}, "sites": [["Ca", "4i", 0, 0, 0.299], ["Pd", "4g", 0, 0.2629, 0], ["Sn", "2b", 0, 0.5, 0.5]], "relaxed_in": "r²SCAN", "starting_structure": "a calculated one from the Alexandria database"}, "values": {"sites": {"Ca": {"Vzz_1e21_V_per_m2": -1.85, "asymmetry": 0.75, "Vzz_axis": "along c", "isotope": "43Ca", "quadrupole_coupling_size_MHz": 1.82, "highest_NQR_line_MHz": 0.367}, "Pd": {"Vzz_1e21_V_per_m2": 9.68, "asymmetry": 0.61, "isotope": "105Pd", "quadrupole_coupling_size_MHz": 154, "highest_NQR_line_MHz": 43.6}, "Sn": {"Vzz_1e21_V_per_m2": 2.4, "asymmetry": 0.73}}}, "ground_state": {"method": "r²SCAN", "program": "our DFT code", "energy_above_hull_meV_per_atom": 6, "magnetic_order": "none"}, "notes_on_the_results": {"notes": ["At Pd and Sn, a coarser mesh of k-points may change the gradient by up to a quarter, or by 0.04 × 10²¹ V/m² where it is small.", "The remaining notes are on the crystal's structure and ground state.", "The crystal lies 6 meV per atom above another structure of this formula, one from OQMD in space group C2/c."]}, "run_times": {"this_property": ["Our DFT code, r²SCAN single point with electric field gradients (5 atoms, 3,840 k-points): 13 s on 16 vCPUs (AMD EPYC).", "Our DFT code, r²SCAN single point with electric field gradients (5 atoms, 1,568 k-points): 34 s on 4 vCPUs (Intel Xeon).", "Together these used 5.7 vCPU-minutes."]}}